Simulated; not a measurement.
{"formula": "Yb3YS6", "space_group": "P2_1/m", "property": "relaxed structure and formation energy", "method": {"name": "r²SCAN", "program": "our DFT code", "known_error": "On compounds other than oxides and halides in our tests, it missed measured formation enthalpies by 0.06 eV per atom and volumes by 1.6% on average. Its competing phases and elements may have used any of our builds. Put on one zero, their energies agreed within 0.13 meV per atom in nine of ten, but about one magnetic run in fifty ended in another state."}, "notes": ["A learned potential took the relaxation's first steps, and DFT finished it. No distortion of lower symmetry was looked for, except any that an order of spins or orbitals brings, so the crystal may be unstable against one.", "The values with spin–orbit coupling rest on a further run, with no atom moved and the spins started along c. All the others leave it out. In our tests on six compounds, our DFT code and VASP differed by 0.01 eV per atom on average in the coupling's effect on the formation energy.", "The hull is built from a list of measured and predicted phases of these elements, in the same method. Most of those were relaxed by a learned potential and then loosely by DFT, which in a few left the potential's cell as it was.", "In our tests the cohesive energies of 22 transition metals missed by 0.4 eV per atom on average, and a compound carries its elements' errors in proportion.", "A label such as Yb1 counts that element's sites, in the structure's order.", "The formation energy is relative to fcc Yb, hcp Y (ferromagnetic in r²SCAN, unlike the real metal; the moments lower that metal by about 40 meV per Y atom) and orthorhombic S₈.", "Our list of phases has no other structure of this formula, so none was compared.", "r²SCAN binds trivalent Yb too weakly, by about 0.6 eV for each Yb atom beyond its usual error, and divalent YbCl₂ by 0.4, in our tests against measurement. It also puts Yb's filled 4f levels too high, which narrows the gap of a compound of divalent Yb or closes it.", "r²SCAN can give a metal moments that are too large, or that the real one lacks, and can choose the wrong order."], "caution": "Some of these results are doubtful; see the notes after them.", "structure": {"cell": {"a": 10.842, "b": 3.92, "c": 11.164, "beta": 108.36}, "sites": [["Yb", "2e", 0.0623, 0.25, 0.1671], ["Yb", "2e", 0.3383, 0.25, 0.9169], ["Yb", "2e", 0.8125, 0.25, 0.4971], ["Y", "2e", 0.4521, 0.25, 0.3049], ["S", "2e", 0.0274, 0.25, 0.3917], ["S", "2e", 0.1035, 0.25, 0.9404], ["S", "2e", 0.3911, 0.25, 0.5409], ["S", "2e", 0.5809, 0.25, 0.9008], ["S", "2e", 0.692, 0.25, 0.2472], ["S", "2e", 0.7578, 0.25, 0.7261]], "relaxed_in": "r²SCAN", "before_relaxation": {"source": "a guess, made by putting other elements into another crystal's structure, and relaxing or resizing it with learned potentials", "space_group": "P2_1/m", "cell": {"a": 10.886, "b": 3.881, "c": 11.126, "beta": 108.92}, "sites": [["Yb", "2e", 0.0638, 0.25, 0.1666], ["Yb", "2e", 0.3377, 0.25, 0.9171], ["Yb", "2e", 0.8142, 0.25, 0.4987], ["Y", "2e", 0.4529, 0.25, 0.3054], ["S", "2e", 0.024, 0.25, 0.3876], ["S", "2e", 0.1042, 0.25, 0.9402], ["S", "2e", 0.3889, 0.25, 0.5381], ["S", "2e", 0.5783, 0.25, 0.9003], ["S", "2e", 0.6927, 0.25, 0.2481], ["S", "2e", 0.7567, 0.25, 0.7272]]}}, "values": {"formation_energy_eV_per_atom": -2.111, "energy_above_hull_meV_per_atom": 57, "cohesive_energy_eV_per_atom": 4.9, "band_gap_eV": 0.0, "states_at_fermi_level_per_eV_per_atom": 0.54, "unenhanced_sommerfeld_coefficient_mJ_per_K2_per_mol_of_atoms": 1.28, "density_g_per_cm3": 5.9, "volume_Å3_per_atom": 22.51, "magnetic_order": "antiferromagnetic", "kind_of_order_is_decided_in_this_method": false, "net_moment_μB_per_formula_unit": 0.0, "formation_energy_with_spin_orbit_eV_per_atom": -2.14, "band_gap_with_spin_orbit_eV": 0.0, "states_at_fermi_level_with_spin_orbit_per_eV_per_atom": 0.61, "dimensions_of_bonding": 3, "is_polar": false, "nearest_neighbours_Å": {"Yb–S": 2.63, "Y–S": 2.8}, "neighbours": {"Yb1 and Yb2": "6 S at 2.63 to 2.76 Å [YbS₆ octahedron, angles 82 to 99°]", "Yb3": "7 S at 2.65 to 2.92 Å", "Y": "8 S at 2.80 to 2.95 Å", "S1": "4 Yb (3 at 2.65 and 1 at 2.92 Å)", "S2": "4 Yb (1 at 2.64, 2 at 2.67 and 1 at 2.71 Å)", "S3": "3 Y (2 at 2.80 and 1 at 2.91 Å) and 2 Yb at 2.88 Å", "S4": "3 Yb (1 at 2.69 and 2 at 2.76 Å) and 2 Y at 2.95 Å", "S5": "3 Yb (2 at 2.63 and 1 at 2.68 Å) and 1 Y at 2.87 Å", "S6": "3 Yb (2 at 2.76 and 1 at 2.80 Å) and 2 Y at 2.94 Å"}, "shortest_distances_of_other_pairs_Å": {"Yb–Y": 3.82, "Yb–Yb": 3.92, "Y–Y": 3.92}, "lowest_mixture_of_other_formulas": [{"formula": "Yb8S11", "space_group": "Cmcm", "share_of_atoms": 0.713, "formation_energy_eV_per_atom": -2.197, "structure_is_by_analogy": true}, {"formula": "Y2S3", "space_group": "Ia-3", "share_of_atoms": 0.25, "formation_energy_eV_per_atom": -2.408, "structure_is_by_analogy": true}, {"formula": "S", "share_of_atoms": 0.037}], "energy_above_that_mixture_meV_per_atom": 57}, "notes_on_the_results": {"notes": ["The states at the Fermi level are averaged over about 0.1 eV. Its bands overlap so little that this average may be what gives it most of them, so they and the Sommerfeld coefficient are only rough.", "Through its 6 S, Yb1 shares edges with 6 Yb and 1 Y, and corners with 4 Yb (Yb–S–Yb 119 to 139°) and 2 Y. Through its 6 S, Yb2 shares edges with 4 Yb and 3 Y, and corners with 5 Yb (Yb–S–Yb 119 to 130°) and 2 Y. Through its 7 S, Yb3 shares a face with 1 Y, edges with 6 Yb and 2 Y, and corners with 3 Yb and 2 Y. Through its 8 S, Y shares faces with 1 Yb and 2 Y, edges with 6 Yb and 2 Y, and corners with 6 Yb.", "The Y₂S₃ in the mixture lies 9 meV per atom below a measured form, which is in space group P2_1/m (COD 4030479).", "The relaxed crystal is itself among the listed phases, one built by analogy with a form of NdYb₃S₆.", "The magnetic order is undecided, since the lowest states are too close to rank with confidence.", "Any gap is under 0.05 eV, as the valence and conduction bands touch or nearly do.", "With an open 4f shell on Yb, the crystal may really have a gap: in our tests r²SCAN left none in NaYbS₂, to which HSE06 gave 2.2 eV."]}, "run_times": {"relaxation_and_ground_state": ["The learned potential PET-MAD, first guess at the structure, which DFT may not use (20 atoms): 13 s on 4 vCPUs (AMD EPYC).", "Our DFT code, r²SCAN single point (20 atoms, 20 k-points, spin-polarised): 64 s on 4 vCPUs (Intel Xeon).", "Our DFT code, r²SCAN single point, 51 runs: from 14 s (20 atoms, 84 k-points, light settings) to 4.4 min (40 atoms, 120 k-points, spin-polarised) on 16 vCPUs (Intel Xeon), summing to 68 min.", "Our DFT code, r²SCAN relaxation (20 atoms, 84 k-points, spin-polarised, 6 steps): 2.0 min on 16 vCPUs (Intel Xeon).", "Our DFT code, r²SCAN single point with band energies, 2 runs (40 atoms, 120 k-points, bands at 77 k-points, spin-polarised): 5.7 to 8.0 min each on 16 vCPUs (Intel Xeon).", "Our DFT code, r²SCAN single point with density of states (40 atoms, 24 k-points, 192-point k-mesh for the density of states, spin-polarised): 4.8 min on 16 vCPUs (Intel Xeon).", "Our DFT code, r²SCAN+SOC single point with density of states (40 atoms, 24 k-points, 192-point k-mesh for the density of states): 10 min on 16 vCPUs (Intel Xeon).", "Together these used 26 vCPU-hours."]}}